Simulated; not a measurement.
{"formula": "K2LiIrCl6", "space_group": "P-3m1", "property": "lattice thermal conductivity", "of": {"temperature_K": 300}, "method": {"name": "harmonic phonons by finite displacements in r²SCAN+rVV10", "program": "Our DFT code for the forces and phonopy 4.13 for the interpolation, with our own scripts for the force constants and sums", "known_error": "In our tests of r²SCAN, 11 of 136 crystals with a measured structure had an imaginary mode, and in 7 crystals whose lowest mode was at 20i to 73i cm⁻¹, VASP's lay within 9 cm⁻¹ of it."}, "notes": ["The values leave out spin–orbit coupling.", "The remaining notes are on the crystal's structure and ground state.", "In our tests on compounds of Rh, Ir, Pd, Pt or Au with oxygen or a halogen, the gap in r²SCAN+rVV10 was typically 30 to 50% narrower than HSE06's, which may itself be too wide."], "caution": "Some of these results are doubtful; see the notes after them.", "values": {"conductivity_W_per_m_K": null}, "structure": {"cell": {"a": 6.794, "c": 5.947}, "sites": [["K", "2d", "1/3", "2/3", 0.2909], ["Li", "1a", 0, 0, 0], ["Ir", "1b", 0, 0, 0.5], ["Cl", "6i", 0.1628, 0.8372, 0.731]], "relaxed_in": "r²SCAN+rVV10", "starting_structure": "a calculated one, made by putting other elements into a structure from the Materials Project or the Crystallography Open Database and relaxing it with the learned potential PET-OMat"}, "ground_state": {"method": "r²SCAN+rVV10", "program": "our DFT code", "energy_above_hull_meV_per_atom": 0, "magnetic_order": "none"}, "notes_on_the_results": {"notes": ["No conductivity was calculated, since the Boltzmann equation needs every phonon to be real.", "There are imaginary modes at 3 of the 5 wavevectors that were calculated. The lowest calculated mode is 12i cm⁻¹ at Γ. It has 100% of its kinetic energy on Cl, and moves the atoms mostly perpendicular to c. Cl moves furthest. So the crystal would probably distort at 0 K, unless zero-point motion prevents it. Heat can make such a structure stable, which harmonic phonons can't show."]}, "run_times": {"this_property": ["Our DFT code, r²SCAN+rVV10 single point, 2 runs (10 atoms): 23 s (144 k-points) and 33 s (162 k-points) on 4 vCPUs (Intel Xeon).", "Our DFT code, r²SCAN+rVV10 single point, 40 runs: from 6 s (10 atoms, 144 k-points) to 36 s (20 atoms, 72 k-points) on 16 vCPUs, summing to 10 min.", "Our DFT code, r²SCAN DFPT permittivity and Born charges with their ground state (10 atoms, 80 k-points, further k-points of its own for the field's response): 11 s on 16 vCPUs (AMD EPYC).", "phonopy, phonon spectrum and thermal properties from given force constants (10 atoms): 2 s on 4 vCPUs (Intel Xeon).", "phonopy, phonon density of states from given force constants (10 atoms): 2 s on 4 vCPUs (Intel Xeon).", "Together these used 2.9 vCPU-hours."]}}